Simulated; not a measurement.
{"formula": "AuAsSe", "space_group": "P2_1/c", "property": "relaxed structure and formation energy", "method": {"name": "r²SCAN+rVV10", "program": "dft", "known_error": "On layered crystals in our tests, it missed measured formation enthalpies by 0.08 eV per atom and volumes by 1.9% on average. Its competing phases and elements may have used any of our builds. Put on one zero, their energies agreed within 0.13 meV per atom in nine of ten, but about one magnetic run in fifty ended in another state."}, "notes": ["A learned potential took the relaxation's first steps, and DFT finished it. No distortion of lower symmetry was looked for, except any that an order of spins or orbitals brings, so the crystal may be unstable against one.", "The values with spin–orbit coupling rest on a further run, with no atom moved. All the others leave it out.", "The hull is built from a list of measured and predicted phases of these elements, in the same method. Most of those were relaxed by a learned potential and then loosely by DFT, which in a few left the potential's cell as it was.", "In our tests the cohesive energies of 22 transition metals missed by 0.4 eV per atom on average, and a compound carries its elements' errors in proportion.", "The formation energy is relative to fcc Au, grey As and trigonal Se."], "caution": "Some of these results are doubtful; see the notes after them.", "values": {"formation_energy_eV_per_atom": -0.083, "energy_above_hull_meV_per_atom": 21, "cohesive_energy_eV_per_atom": 3.27, "band_gap_eV": 0.13, "gap_is_direct": false, "least_direct_gap_eV": 0.65, "density_g_per_cm3": 8.14, "volume_Å3_per_atom": 23.86, "magnetic_order": "none", "formation_energy_with_spin_orbit_eV_per_atom": -0.086, "band_gap_with_spin_orbit_eV": 0.14, "least_direct_gap_with_spin_orbit_eV": 0.66, "dimensions_of_bonding": 2, "is_polar": false, "nearest_neighbours_Å": {"As–Se": 2.41, "Au–As": 2.48}, "neighbours": {"Au": "3 As (1 at 2.48, 1 at 2.49 and 1 at 3.38 Å) and 3 Se (1 at 2.58, 1 at 2.59 and 1 at 3.36 Å) [AuAs₂Se₂ square, angles 75 to 100°; 2 more Se at 3.66 to 3.69 Å]", "As": "1 Se at 2.41 Å and 3 Au (1 at 2.48, 1 at 2.49 and 1 at 3.38 Å)", "Se": "1 As at 2.41 Å and 3 Au (1 at 2.58, 1 at 2.59 and 1 at 3.36 Å)"}, "shortest_distances_of_other_pairs_Å": {"Au–Au": 3.77}, "lowest_mixture_of_other_formulas": [{"formula": "As2Se3", "space_group": "P2_1/c", "share_of_atoms": 0.556, "formation_energy_eV_per_atom": -0.137, "structure_is_from": "the Materials Project"}, {"formula": "Au", "share_of_atoms": 0.259}, {"formula": "Au2As3", "space_group": "C2/m", "share_of_atoms": 0.185, "formation_energy_eV_per_atom": -0.018, "structure_is_by_analogy": true}], "energy_above_that_mixture_meV_per_atom": -3}, "structure": {"cell": {"a": 5.953, "b": 8.196, "c": 5.944, "beta": 99.18}, "sites": [["Au", "4e", 0.2458, 0.0046, 0.2429], ["As", "4e", 0.3613, 0.1008, 0.6404], ["Se", "4e", 0.1704, 0.6044, 0.3292]], "relaxed_in": "r²SCAN+rVV10", "before_relaxation": {"source": "a guess, made by putting other elements into another crystal's structure, and relaxing or resizing it with learned potentials", "space_group": "P2_1/c", "cell": {"a": 5.954, "b": 8.64, "c": 5.946, "beta": 99.63}, "sites": [["Au", "4e", 0.2479, 0.0021, 0.2469], ["As", "4e", 0.3593, 0.0993, 0.6418], ["Se", "4e", 0.1706, 0.598, 0.329]]}}, "notes_on_the_results": {"notes": ["With a gap as narrow as this crystal's, r²SCAN+rVV10 can put the wrong valley lowest, as it does in Ge.", "Through its 3 Se, Au shares an edge with 1 Au, and corners with 4 Au (Au–Se–Au 116 to 118°). That count leaves out As.", "The strongest bonds, judged by their lengths, form layers, and the shortest contact between those is Au–Se at 3.36 Å.", "The crystal lies 21 meV per atom above another structure of this formula, one from our own calculations in space group Pbca. That structure has a formation energy of −0.104 eV per atom and 23.5 Å³ per atom, and is listed with 24 atoms in its primitive cell. On its own mesh of k-points, that structure's gap is 0.8 eV in r²SCAN+rVV10 (a full calculation, which looks between those k-points, may find it up to 1 eV narrower, or closed).", "The relaxed crystal is itself among the listed phases, one built by analogy with a form of FeAsSe.", "No moments survive from a start with parallel spins.", "The band gap is indirect, from a point near k = (0.33, 0, −0.31) to a point near k = (0.35, 0, 0.32). The least direct gap lies at a point near k = (0.44, 0, 0.31). Here k is in the reciprocal axes of the conventional cell.", "In r²SCAN+rVV10, a gap as narrow as this crystal's is often half the real one, or less."]}, "run_times": {"relaxation_and_ground_state": ["The learned potential PET-MAD, first guess at the structure, which DFT may not use (12 atoms): 13 s on 4 vCPUs (AMD EPYC).", "r²SCAN+rVV10 single point, 2 runs (12 atoms): 17 s (48 k-points) and 24 s (36 k-points, spin-polarised) on 4 vCPUs (AMD EPYC).", "r²SCAN+rVV10 single point (12 atoms, 160 k-points): 11 s on 16 vCPUs (AMD EPYC).", "r²SCAN+rVV10 relaxation, 2 runs (12 atoms): 12 s (150 k-points, 2 steps) and 21 s (60 k-points, 8 steps) on 16 vCPUs (AMD EPYC).", "r²SCAN+rVV10 single point with band energies, 3 runs (12 atoms, 90 k-points): from 11 s (bands at 45 k-points) to 23 s (bands at 160 k-points) on 16 vCPUs (AMD EPYC), summing to 46 s.", "r²SCAN+rVV10+SOC single point with band energies (12 atoms, 48 k-points, bands at 16 k-points): 19 s on 16 vCPUs (AMD EPYC).", "Together these used 33 vCPU-minutes."]}}